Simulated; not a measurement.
{"series": "Monolayers of α-In₂Se₃'s type, with Se–In–X–In–Te from the bottom", "what_changes": "the element X", "about": "These values are gathered from the members' own records, and the series may have further members that aren't given here. A pair of members is compared in the methods that have both. The methods disagree on it if two put it in opposite orders, each by more than any stated margin, and it's otherwise too close to tell if one is within that margin. Signs are counted likewise. A percentage is null where the mean size is within the margin. Agreement between methods doesn't show that they're right.", "quantities": [{"quantity": "the size of the polarisation, in pC/m", "methods_and_checks": ["Plane-wave PAW DFT in VASP, for free-standing layers with static nuclei, each in its method's own structure. Any values in HSE06 or the RPA are instead single points on the r²SCAN+rVV10 structures. Each layer's type of structure is assumed, and it may never have been made in that form. The cell is hexagonal, with 5 atoms. In the polar form the planes are stacked as AbBcA from the bottom, so that the lower metal is fourfold and the upper one sixfold, and reversal swaps those. The polar shift is the middle anion's height over the metals' mean. A metal counts as sixfold if its second distance to that anion is under 1.38 times its first, unless both metals' are over 1.3 times and they have slid over 0.3 of the lattice constant from the stacking AbCaB. The barrier is the top of the path over the polar form, with that form's lattice held. Polarisations, energies and gaps weren't checked against measurements. r²SCAN+rVV10's polar displacements are 21% off those measured in bulk crystals."], "members": [{"member": "In₂SeTe₂ (Se–In–Te–In–Te from the bottom)", "note": "In r²SCAN+rVV10, PBEsol and LDA another form lies lower. In PBEsol and LDA its path has a deeper well, and so a climb that is greater than the barrier. Its two polarities differ, and r²SCAN+rVV10's barrier back is 27 meV. In r²SCAN+rVV10, r²SCAN, PBEsol and LDA its energies are single points with 18×18 k-points, which is finer than in most cases. In r²SCAN+rVV10, r²SCAN, PBEsol, PBEsol with spin–orbit coupling and LDA a gap is under 0.15 eV, or closed. So small a gap is rough, since the k-mesh and the smearing can move it by a few hundredths of an eV or more. Its own record lists a doubt.", "r²SCAN+rVV10": 7.21, "r²SCAN": 7.03, "PBEsol": 5.76, "LDA": 5.93, "HSE06": 7.5}, {"member": "In₂Se₂Te (Se–In–Se–In–Te from the bottom)", "note": "In r²SCAN+rVV10 and r²SCAN another form lies lower. Its two polarities differ, and r²SCAN+rVV10's barrier back is 70 meV. In r²SCAN+rVV10, r²SCAN, PBEsol and LDA its energies are single points with 18×18 k-points, which is finer than in most cases. In r²SCAN+rVV10, PBEsol, PBEsol with spin–orbit coupling and LDA a gap is under 0.15 eV, or closed. So small a gap is rough, since the k-mesh and the smearing can move it by a few hundredths of an eV or more. Its own record lists a doubt.", "r²SCAN+rVV10": 8.76, "r²SCAN": 8.5, "PBEsol": 7.45, "LDA": 7.56, "HSE06": 9.08}], "agreement": {"margin": 0.1, "all methods": {"on_each_member's_sign": {"agree": 2, "disagree": 0}, "on_each_pair's_order": {"agree": 1, "disagree": 0}}, "r²SCAN against r²SCAN+rVV10": {"on_each_member's_sign": {"agree": 2, "disagree": 0}, "on_each_pair's_order": {"agree": 1, "disagree": 0}, "mean_difference": -0.22, "mean_absolute_difference_as_percent_of_the_mean_size": 2.8, "mean_absolute_difference_in_changes_between_members_as_percent_of_their_mean_size": 5.2}, "PBEsol against r²SCAN+rVV10": {"on_each_member's_sign": {"agree": 2, "disagree": 0}, "on_each_pair's_order": {"agree": 1, "disagree": 0}, "mean_difference": -1.38, "mean_absolute_difference_as_percent_of_the_mean_size": 17.3, "mean_absolute_difference_in_changes_between_members_as_percent_of_their_mean_size": 9.0}, "LDA against r²SCAN+rVV10": {"on_each_member's_sign": {"agree": 2, "disagree": 0}, "on_each_pair's_order": {"agree": 1, "disagree": 0}, "mean_difference": -1.24, "mean_absolute_difference_as_percent_of_the_mean_size": 15.5, "mean_absolute_difference_in_changes_between_members_as_percent_of_their_mean_size": 5.2}, "HSE06 against r²SCAN+rVV10": {"on_each_member's_sign": {"agree": 2, "disagree": 0}, "on_each_pair's_order": {"agree": 1, "disagree": 0}, "mean_difference": 0.305, "mean_absolute_difference_as_percent_of_the_mean_size": 3.8, "mean_absolute_difference_in_changes_between_members_as_percent_of_their_mean_size": 1.9}}}, {"quantity": "the barrier to uniform reversal with the lattice held, in meV per cell", "methods_and_checks": ["Plane-wave PAW DFT in VASP, for free-standing layers with static nuclei, each in its method's own structure. Any values in HSE06 or the RPA are instead single points on the r²SCAN+rVV10 structures. Each layer's type of structure is assumed, and it may never have been made in that form. The cell is hexagonal, with 5 atoms. In the polar form the planes are stacked as AbBcA from the bottom, so that the lower metal is fourfold and the upper one sixfold, and reversal swaps those. The polar shift is the middle anion's height over the metals' mean. A metal counts as sixfold if its second distance to that anion is under 1.38 times its first, unless both metals' are over 1.3 times and they have slid over 0.3 of the lattice constant from the stacking AbCaB. The barrier is the top of the path over the polar form, with that form's lattice held. Polarisations, energies and gaps weren't checked against measurements. r²SCAN+rVV10's polar displacements are 21% off those measured in bulk crystals."], "members": [{"member": "In₂SeTe₂ (Se–In–Te–In–Te from the bottom)", "note": "In r²SCAN+rVV10, PBEsol and LDA another form lies lower. In PBEsol and LDA its path has a deeper well, and so a climb that is greater than the barrier. Its two polarities differ, and r²SCAN+rVV10's barrier back is 27 meV. In r²SCAN+rVV10, r²SCAN, PBEsol and LDA its energies are single points with 18×18 k-points, which is finer than in most cases. In r²SCAN+rVV10, r²SCAN, PBEsol, PBEsol with spin–orbit coupling and LDA a gap is under 0.15 eV, or closed. So small a gap is rough, since the k-mesh and the smearing can move it by a few hundredths of an eV or more. Its own record lists a doubt.", "r²SCAN+rVV10": 40.82, "r²SCAN": 59.36, "PBEsol": 44.14, "LDA": 42.7, "HSE06": 66.94}, {"member": "In₂Se₂Te (Se–In–Se–In–Te from the bottom)", "note": "In r²SCAN+rVV10 and r²SCAN another form lies lower. Its two polarities differ, and r²SCAN+rVV10's barrier back is 70 meV. In r²SCAN+rVV10, r²SCAN, PBEsol and LDA its energies are single points with 18×18 k-points, which is finer than in most cases. In r²SCAN+rVV10, PBEsol, PBEsol with spin–orbit coupling and LDA a gap is under 0.15 eV, or closed. So small a gap is rough, since the k-mesh and the smearing can move it by a few hundredths of an eV or more. Its own record lists a doubt.", "r²SCAN+rVV10": 68.7, "r²SCAN": 106.68, "PBEsol": 69.6, "LDA": 63.76, "HSE06": 122.17}], "agreement": {"margin": 0.5, "all methods": {"on_each_member's_sign": {"agree": 2, "disagree": 0}, "on_each_pair's_order": {"agree": 1, "disagree": 0}}, "r²SCAN against r²SCAN+rVV10": {"on_each_member's_sign": {"agree": 2, "disagree": 0}, "on_each_pair's_order": {"agree": 1, "disagree": 0}, "mean_difference": 28.3, "mean_absolute_difference_as_percent_of_the_mean_size": 51.6, "mean_absolute_difference_in_changes_between_members_as_percent_of_their_mean_size": 69.7}, "PBEsol against r²SCAN+rVV10": {"on_each_member's_sign": {"agree": 2, "disagree": 0}, "on_each_pair's_order": {"agree": 1, "disagree": 0}, "mean_difference": 2.11, "mean_absolute_difference_as_percent_of_the_mean_size": 3.9, "mean_absolute_difference_in_changes_between_members_as_percent_of_their_mean_size": 8.7}, "LDA against r²SCAN+rVV10": {"on_each_member's_sign": {"agree": 2, "disagree": 0}, "on_each_pair's_order": {"agree": 1, "disagree": 0}, "mean_difference": -1.53, "mean_absolute_difference_as_percent_of_the_mean_size": 6.2, "mean_absolute_difference_in_changes_between_members_as_percent_of_their_mean_size": 24.5}, "HSE06 against r²SCAN+rVV10": {"on_each_member's_sign": {"agree": 2, "disagree": 0}, "on_each_pair's_order": {"agree": 1, "disagree": 0}, "mean_difference": 39.8, "mean_absolute_difference_as_percent_of_the_mean_size": 72.7, "mean_absolute_difference_in_changes_between_members_as_percent_of_their_mean_size": 98.1}}}, {"quantity": "the energy with sixfold metals and the middle anion centred (AbCaB) over the polar form's, on that form's lattice, in meV per cell", "methods_and_checks": ["Plane-wave PAW DFT in VASP, for free-standing layers with static nuclei, each in its method's own structure. Any values in HSE06 or the RPA are instead single points on the r²SCAN+rVV10 structures. Each layer's type of structure is assumed, and it may never have been made in that form. The cell is hexagonal, with 5 atoms. In the polar form the planes are stacked as AbBcA from the bottom, so that the lower metal is fourfold and the upper one sixfold, and reversal swaps those. The polar shift is the middle anion's height over the metals' mean. A metal counts as sixfold if its second distance to that anion is under 1.38 times its first, unless both metals' are over 1.3 times and they have slid over 0.3 of the lattice constant from the stacking AbCaB. The barrier is the top of the path over the polar form, with that form's lattice held. Polarisations, energies and gaps weren't checked against measurements. r²SCAN+rVV10's polar displacements are 21% off those measured in bulk crystals."], "members": [{"member": "In₂SeTe₂ (Se–In–Te–In–Te from the bottom)", "note": "In r²SCAN+rVV10, PBEsol and LDA another form lies lower. In PBEsol and LDA its path has a deeper well, and so a climb that is greater than the barrier. Its two polarities differ, and r²SCAN+rVV10's barrier back is 27 meV. In r²SCAN+rVV10, r²SCAN, PBEsol and LDA its energies are single points with 18×18 k-points, which is finer than in most cases. In r²SCAN+rVV10, r²SCAN, PBEsol, PBEsol with spin–orbit coupling and LDA a gap is under 0.15 eV, or closed. So small a gap is rough, since the k-mesh and the smearing can move it by a few hundredths of an eV or more. Its own record lists a doubt.", "r²SCAN+rVV10": 90.75, "r²SCAN": 155.96, "PBEsol": 33.86, "HSE06": 209.98}, {"member": "In₂Se₂Te (Se–In–Se–In–Te from the bottom)", "note": "In r²SCAN+rVV10 and r²SCAN another form lies lower. Its two polarities differ, and r²SCAN+rVV10's barrier back is 70 meV. In r²SCAN+rVV10, r²SCAN, PBEsol and LDA its energies are single points with 18×18 k-points, which is finer than in most cases. In r²SCAN+rVV10, PBEsol, PBEsol with spin–orbit coupling and LDA a gap is under 0.15 eV, or closed. So small a gap is rough, since the k-mesh and the smearing can move it by a few hundredths of an eV or more. Its own record lists a doubt.", "r²SCAN+rVV10": 200.56, "r²SCAN": 270.52, "PBEsol": 162.04, "LDA": 122.21, "HSE06": 320.85}]}, {"quantity": "the polar shift, in Å", "methods_and_checks": ["Plane-wave PAW DFT in VASP, for free-standing layers with static nuclei, each in its method's own structure. Any values in HSE06 or the RPA are instead single points on the r²SCAN+rVV10 structures. Each layer's type of structure is assumed, and it may never have been made in that form. The cell is hexagonal, with 5 atoms. In the polar form the planes are stacked as AbBcA from the bottom, so that the lower metal is fourfold and the upper one sixfold, and reversal swaps those. The polar shift is the middle anion's height over the metals' mean. A metal counts as sixfold if its second distance to that anion is under 1.38 times its first, unless both metals' are over 1.3 times and they have slid over 0.3 of the lattice constant from the stacking AbCaB. The barrier is the top of the path over the polar form, with that form's lattice held. Polarisations, energies and gaps weren't checked against measurements. r²SCAN+rVV10's polar displacements are 21% off those measured in bulk crystals."], "members": [{"member": "In₂SeTe₂ (Se–In–Te–In–Te from the bottom)", "note": "In r²SCAN+rVV10, PBEsol and LDA another form lies lower. In PBEsol and LDA its path has a deeper well, and so a climb that is greater than the barrier. Its two polarities differ, and r²SCAN+rVV10's barrier back is 27 meV. In r²SCAN+rVV10, r²SCAN, PBEsol and LDA its energies are single points with 18×18 k-points, which is finer than in most cases. In r²SCAN+rVV10, r²SCAN, PBEsol, PBEsol with spin–orbit coupling and LDA a gap is under 0.15 eV, or closed. So small a gap is rough, since the k-mesh and the smearing can move it by a few hundredths of an eV or more. Its own record lists a doubt.", "r²SCAN+rVV10": 0.445, "r²SCAN": 0.448, "PBEsol": 0.464, "LDA": 0.459}, {"member": "In₂Se₂Te (Se–In–Se–In–Te from the bottom)", "note": "In r²SCAN+rVV10 and r²SCAN another form lies lower. Its two polarities differ, and r²SCAN+rVV10's barrier back is 70 meV. In r²SCAN+rVV10, r²SCAN, PBEsol and LDA its energies are single points with 18×18 k-points, which is finer than in most cases. In r²SCAN+rVV10, PBEsol, PBEsol with spin–orbit coupling and LDA a gap is under 0.15 eV, or closed. So small a gap is rough, since the k-mesh and the smearing can move it by a few hundredths of an eV or more. Its own record lists a doubt.", "r²SCAN+rVV10": 0.436, "r²SCAN": 0.437, "PBEsol": 0.461, "LDA": 0.459}], "agreement": {"margin": 0.01, "all methods": {"on_each_member's_sign": {"agree": 2, "disagree": 0}, "on_each_pair's_order": {"agree": 0, "disagree": 0, "too_close_to_tell": 1}}, "r²SCAN against r²SCAN+rVV10": {"on_each_member's_sign": {"agree": 2, "disagree": 0}, "on_each_pair's_order": {"agree": 0, "disagree": 0, "too_close_to_tell": 1}, "mean_difference": 0.002, "mean_absolute_difference_as_percent_of_the_mean_size": 0.5, "mean_absolute_difference_in_changes_between_members_as_percent_of_their_mean_size": null}, "PBEsol against r²SCAN+rVV10": {"on_each_member's_sign": {"agree": 2, "disagree": 0}, "on_each_pair's_order": {"agree": 0, "disagree": 0, "too_close_to_tell": 1}, "mean_difference": 0.022, "mean_absolute_difference_as_percent_of_the_mean_size": 5.0, "mean_absolute_difference_in_changes_between_members_as_percent_of_their_mean_size": null}, "LDA against r²SCAN+rVV10": {"on_each_member's_sign": {"agree": 2, "disagree": 0}, "on_each_pair's_order": {"agree": 0, "disagree": 0, "too_close_to_tell": 1}, "mean_difference": 0.0185, "mean_absolute_difference_as_percent_of_the_mean_size": 4.2, "mean_absolute_difference_in_changes_between_members_as_percent_of_their_mean_size": null}}}, {"quantity": "the gap, in eV", "methods_and_checks": ["Plane-wave PAW DFT in VASP, for free-standing layers with static nuclei, each in its method's own structure. Any values in HSE06 or the RPA are instead single points on the r²SCAN+rVV10 structures. Each layer's type of structure is assumed, and it may never have been made in that form. The cell is hexagonal, with 5 atoms. In the polar form the planes are stacked as AbBcA from the bottom, so that the lower metal is fourfold and the upper one sixfold, and reversal swaps those. The polar shift is the middle anion's height over the metals' mean. A metal counts as sixfold if its second distance to that anion is under 1.38 times its first, unless both metals' are over 1.3 times and they have slid over 0.3 of the lattice constant from the stacking AbCaB. The barrier is the top of the path over the polar form, with that form's lattice held. Polarisations, energies and gaps weren't checked against measurements. r²SCAN+rVV10's polar displacements are 21% off those measured in bulk crystals."], "members": [{"member": "In₂SeTe₂ (Se–In–Te–In–Te from the bottom)", "note": "In r²SCAN+rVV10, PBEsol and LDA another form lies lower. In PBEsol and LDA its path has a deeper well, and so a climb that is greater than the barrier. Its two polarities differ, and r²SCAN+rVV10's barrier back is 27 meV. In r²SCAN+rVV10, r²SCAN, PBEsol and LDA its energies are single points with 18×18 k-points, which is finer than in most cases. In r²SCAN+rVV10, r²SCAN, PBEsol, PBEsol with spin–orbit coupling and LDA a gap is under 0.15 eV, or closed. So small a gap is rough, since the k-mesh and the smearing can move it by a few hundredths of an eV or more. Its own record lists a doubt.", "r²SCAN+rVV10": 0.09, "r²SCAN": 0.096, "PBEsol": -0.085, "PBEsol with spin–orbit coupling": 0.063, "LDA": -0.077, "HSE06": 0.361}, {"member": "In₂Se₂Te (Se–In–Se–In–Te from the bottom)", "note": "In r²SCAN+rVV10 and r²SCAN another form lies lower. Its two polarities differ, and r²SCAN+rVV10's barrier back is 70 meV. In r²SCAN+rVV10, r²SCAN, PBEsol and LDA its energies are single points with 18×18 k-points, which is finer than in most cases. In r²SCAN+rVV10, PBEsol, PBEsol with spin–orbit coupling and LDA a gap is under 0.15 eV, or closed. So small a gap is rough, since the k-mesh and the smearing can move it by a few hundredths of an eV or more. Its own record lists a doubt.", "r²SCAN+rVV10": 0.139, "r²SCAN": 0.174, "PBEsol": -0.009, "PBEsol with spin–orbit coupling": 0.015, "LDA": -0.015, "HSE06": 0.418}], "agreement": {"margin": 0.02, "all methods": {"on_each_member's_sign": {"agree": 0, "disagree": 1, "too_close_to_tell": 1}, "on_each_pair's_order": {"agree": 0, "disagree": 1}}, "r²SCAN against r²SCAN+rVV10": {"on_each_member's_sign": {"agree": 2, "disagree": 0}, "on_each_pair's_order": {"agree": 1, "disagree": 0}, "mean_difference": 0.0205, "mean_absolute_difference_as_percent_of_the_mean_size": 17.9, "mean_absolute_difference_in_changes_between_members_as_percent_of_their_mean_size": 59.2}, "PBEsol against r²SCAN+rVV10": {"on_each_member's_sign": {"agree": 0, "disagree": 1, "too_close_to_tell": 1}, "on_each_pair's_order": {"agree": 1, "disagree": 0}, "mean_difference": -0.162, "mean_absolute_difference_as_percent_of_the_mean_size": 141.0, "mean_absolute_difference_in_changes_between_members_as_percent_of_their_mean_size": 55.1}, "PBEsol with spin–orbit coupling against r²SCAN+rVV10": {"on_each_member's_sign": {"agree": 1, "disagree": 0, "too_close_to_tell": 1}, "on_each_pair's_order": {"agree": 0, "disagree": 1}, "mean_difference": -0.0755, "mean_absolute_difference_as_percent_of_the_mean_size": 65.9, "mean_absolute_difference_in_changes_between_members_as_percent_of_their_mean_size": 198.0}, "LDA against r²SCAN+rVV10": {"on_each_member's_sign": {"agree": 0, "disagree": 1, "too_close_to_tell": 1}, "on_each_pair's_order": {"agree": 1, "disagree": 0}, "mean_difference": -0.161, "mean_absolute_difference_as_percent_of_the_mean_size": 140.2, "mean_absolute_difference_in_changes_between_members_as_percent_of_their_mean_size": 26.5}, "HSE06 against r²SCAN+rVV10": {"on_each_member's_sign": {"agree": 2, "disagree": 0}, "on_each_pair's_order": {"agree": 1, "disagree": 0}, "mean_difference": 0.275, "mean_absolute_difference_as_percent_of_the_mean_size": 240.2, "mean_absolute_difference_in_changes_between_members_as_percent_of_their_mean_size": 16.3}}}]}